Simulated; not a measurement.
{"formula": "Sc4CoNi2Pt", "space_group": "R-3m", "property": "magnetic moments under pressure", "method": {"name": "r²SCAN, from cells of slightly less and more volume with the shape and atoms relaxed, at 0 K", "program": "dft", "known_error": "In our tests of r²SCAN on three strongly magnetic metals, the net moment's fall with pressure was within 12% of the measured one in two of them, but three times too small in YFe₂, and in 29 crystals whose d ln m/d ln V was 1 or more, another meta-GGA found no magnetic order in half, and typically differed by a factor of two in the rest."}, "notes": ["The values leave out spin–orbit coupling.", "The remaining notes are on the crystal's structure and ground state.", "r²SCAN puts the magnetic metals Cr, Fe and Co too low in energy beside many of their compounds, so one that has been made can seem unstable, most of all where that element is among its competing phases.", "r²SCAN can give a metal moments that are too large, or that the real one lacks, and can choose the wrong order."], "values": {"log_moment_slope_with_log_volume": 2.03, "hydrostatic_bulk_modulus_GPa": 117}, "structure": {"cell": {"a": 4.509, "c": 22.136}, "sites": [["Sc", "6c", 0, 0, 0.1225], ["Sc", "6c", 0, 0, 0.3727], ["Co", "3a", 0, 0, 0], ["Ni", "6c", 0, 0, 0.2508], ["Pt", "3b", 0, 0, 0.5]], "relaxed_in": "r²SCAN", "starting_structure": "a calculated one from the Alexandria database"}, "ground_state": {"method": "r²SCAN", "program": "dft", "energy_above_hull_meV_per_atom": 10, "magnetic_order": "antiferromagnetic"}, "notes_on_the_results": {"notes": ["With 2% less and more volume (steps of 0.02 in ln V), and the shape and atoms relaxed, in the same magnetic order, the pressure changes by +2.43 and −2.24 GPa, which is a bulk modulus of 117 GPa. Each 1% of volume changes a by 0.33% and c by 0.34%.", "The integral of the spin density's size, which is 0.49 μB per atom, changes by −4.10% when squeezed and by +4.00% when stretched, so d ln m/d ln V is 2.03."]}, "run_times": {"this_property": ["r²SCAN relaxation in a fixed cell, 5 runs (16 atoms, 432 k-points, spin-polarised): from 34 s (1 step) to 61 s (3 steps) on 16 vCPUs (AMD EPYC), summing to 4.3 min."]}}